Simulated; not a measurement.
{"formula": "CuHgF3", "space_group": "P-1", "property": "band gap", "method": {"name": "HSE06, without phonons or spin–orbit coupling, but for the values that name the coupling", "program": "dft", "known_error": "In our tests on 44 magnetic insulators of 3d metals, HSE06 missed the measured gap, mostly an edge of absorption, by 0.7 eV on average, and was usually too wide."}, "notes": ["Whether the gap is direct is judged in the zone of the magnetic cell, which is twice as large as the crystal's primitive cell and folds its bands.", "Excitations within a partly filled d shell can absorb light far below this gap.", "That is with the moments along c, and is only an estimate, since a magnet's band edges may be other states in the two methods.", "The remaining notes are on the crystal's structure and ground state.", "r²SCAN can choose the wrong magnetic order, or give one to a crystal that really has none."], "structure": {"cell": {"a": 4.887, "b": 5.496, "c": 6.191, "alpha": 81.7, "beta": 78.92, "gamma": 76.82}, "sites": [["Cu", "1a", 0, 0, 0], ["Cu", "1b", 0, 0, 0.5], ["Hg", "2i", 0.4966, 0.4301, 0.3141], ["F", "2i", 0.1591, 0.1958, 0.2586], ["F", "2i", 0.1763, 0.1089, 0.7055], ["F", "2i", 0.3023, 0.7171, 0.0128]], "relaxed_in": "r²SCAN", "starting_structure": "a calculated one from the Alexandria database"}, "values": {"band_gap_eV": 3.54, "gap_type": "indirect", "least_direct_gap_eV": 3.66, "band_gap_with_spin_orbit_eV": 3.53, "sizes_of_the_largest_moments_within_atomic_spheres_μB": {"Cu": 0.82}}, "ground_state": {"method": "r²SCAN", "program": "dft", "energy_above_hull_meV_per_atom": 51, "band_gap_eV": 1.6, "band_gap_with_spin_orbit_eV": 1.59, "magnetic_order": "antiferromagnetic"}, "notes_on_the_results": {"notes": ["The gap with spin–orbit coupling is HSE06's, less the 0.01 eV that the coupling takes from the gap in r²SCAN on this structure."]}, "run_times": {"this_property": ["HSE06 single point with band energies (20 atoms, 24 k-points, bands at 6 k-points, spin-polarised): 30 s on 16 vCPUs (AMD EPYC)."]}}